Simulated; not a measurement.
{"formula": "PbUTaS6", "space_group": "P-31c", "property": "electric field gradients and quadrupole couplings", "method": {"name": "r²SCAN+rVV10", "program": "dft", "known_error": "In our tests on 74 crystals, none a known magnet or with a U, 83 quadrupole couplings lay typically 10% from the measured ones, but small ones can be far off, and in four salts with nearly degenerate d orbitals Fe's Mössbauer splittings were mostly 1.6 to 3 times too large."}, "notes": ["The gradients are for atoms at rest. Vzz is the tensor's principal value of largest size. A coupling is the size of eQVzz/h, for the isotope's tabulated quadrupole moment Q (Stone, IAEA, INDC(NDS)-0833, 2021).", "Spin–orbit coupling is left out, which can move the gradients at and beside Pb, U and Ta. In our tests it moved some heavy elements' by next to nothing, and Bi's in Bi₂Se₃ by over half.", "We haven't compared a gradient at Pb with measurement, so the known error doesn't cover it.", "The gradients are those of the magnetic state, whose order, uneven filling of the orbitals or slight distortion can give a site a gradient or an asymmetry that the structure's symmetry forbids. Where it makes a site's atoms differ, the largest is given. An NQR line leaves out the hyperfine field of that order, which would split it.", "The remaining notes are on the crystal's structure and ground state.", "A partly filled 5f shell has several states in r²SCAN, and a calculation can end in one that is up to 0.1 eV per atom above the lowest, with another gap and another ranking of the magnetic orders.", "The ground state's moments on uranium are the spins alone, without the orbital moments that spin–orbit coupling brings. The real moments on uranium, and their order, may be quite different, or they may vanish.", "r²SCAN puts the filled 5f levels of uranium too high and the empty ones too low, so the real gap may be much wider than r²SCAN's.", "The ground state's band edges weren't searched for again with spin–orbit coupling, so its gap with that may be too wide. The ground state's two gaps alone don't show whether spin–orbit coupling has inverted the bands.", "With spin–orbit coupling a gap in r²SCAN+rVV10 is usually too narrow, unless the bands are inverted, so it needn't be nearer the real one than the gap without.", "r²SCAN+rVV10 can choose the wrong magnetic order, or give one to a crystal that really has none."], "structure": {"cell": {"a": 6.563, "c": 12.145}, "sites": [["Pb", "2b", 0, 0, 0], ["U", "2c", "1/3", "2/3", 0.25], ["Ta", "2d", "2/3", "1/3", 0.25], ["S", "12i", 0.0187, 0.3809, 0.6317]], "relaxed_in": "r²SCAN+rVV10", "starting_structure": "a calculated one from the Alexandria database"}, "values": {"sites": {"Pb": {"Vzz_1e21_V_per_m2": -2.55, "asymmetry": 0.01}, "U": {"Vzz_1e21_V_per_m2": null}, "Ta": {"Vzz_1e21_V_per_m2": -6.06, "asymmetry": 0.0, "isotope": "181Ta", "quadrupole_coupling_size_MHz": 465, "highest_NQR_line_MHz": 99.6}, "S": {"Vzz_1e21_V_per_m2": 3.92, "asymmetry": 0.18, "Vzz_axis": "at 30° to its shortest bond (to Ta)", "isotope": "33S", "quadrupole_coupling_size_MHz": 6.58, "highest_NQR_line_MHz": 3.31}}}, "ground_state": {"method": "r²SCAN+rVV10", "program": "dft", "energy_above_hull_meV_per_atom": 51, "magnetic_order": "antiferromagnetic"}, "notes_on_the_results": {"notes": ["In 10²¹ V/m², Vzz comes out as +2.06 (asymmetry 0.01) at U. That isn't given as a value, since the f shell may be partly filled, and this calculation can't be relied on for which of its orbitals are filled.", "By Löwdin's projections, S's p orbital along the axis of Vzz holds 1.46 electrons, and the two across it 1.53 each on average. These counts move charge from anions to cations, so they compare only between sites with like neighbours, and to about 0.03 electron. In our tests an imbalance of under 0.2 electron followed the gradient poorly."]}, "run_times": {"this_property": ["r²SCAN+rVV10 single point with electric field gradients (36 atoms, 54 k-points, spin-polarised): 1.9 min on 16 vCPUs (Intel Xeon).", "r²SCAN+rVV10 single point (36 atoms, 54 k-points, spin-polarised): 3.9 min on 16 vCPUs (Intel Xeon).", "Together these used 92 vCPU-minutes."]}}